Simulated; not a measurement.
{"formula": "Y2ZnSe4", "space_group": "Fd-3m", "property": "point defect", "of": {"defect": "Se on Zn's site"}, "method": {"name": "r²SCAN+rVV10 supercell at one k-point, searched from several starting structures in PBEsol, corrected for its size, and set against HSE06's band edges", "program": "VASP 6.6.1, with our DFT code for the band edges and the permittivity, and pydefect 0.10.1 for the correction"}, "notes": ["Charges from +4 to 0 were calculated, in a supercell of 56 atoms whose images lie 11.4 Å apart. There, at one mean-value k-point, away from Γ, VASP relaxed 19 defect structures with PBEsol, and then, with r²SCAN+rVV10, the best at each charge that the defect held. A relaxation stops, often at its first step in the second functional, once it is predicted to gain under 4 meV more in the first or 8 meV in the second, and that gain is counted. One that runs out of steps may have up to 50 meV left. The size correction (after Kumagai and Oba) uses a static permittivity of 14.6.", "The remaining notes are on the crystal's structure and ground state.", "A real form can lie above another if it is made at high pressure or temperature. DFT can also misrank two forms, as r²SCAN puts rutile above anatase, and hcp Co above bcc."], "caution": "Some of these results are doubtful; see the notes after them.", "structure": {"origin_choice": 2, "cell": {"a": 11.412}, "sites": [["Y", "16c", 0, 0, 0], ["Zn", "8b", 0.375, 0.375, 0.375], ["Se", "32e", 0.2492, 0.2492, 0.2492]], "relaxed_in": "r²SCAN+rVV10", "starting_structure": "a calculated one from the Materials Project"}, "values": {"host_band_gap_eV": 1.06, "stable_charges": [2, 1, 0], "further_charges_may_be_stable": true, "transition_levels": [{"charges": "+2/+1", "above_valence_band_eV": 0.12, "below_conduction_band_eV": 0.94}, {"charges": "+1/0", "above_valence_band_eV": 0.28, "below_conduction_band_eV": 0.77}], "formation_energy_with_fermi_level_at_valence_band_top_eV": {"+2": 1.25, "+1": 1.36, "0": 1.65}, "formation_energy_with_fermi_level_in_mid_gap_eV": 1.65, "growth_for_these_energies": {"favours_the_defect": "most", "chemical_potentials_from_elements_at_0_K_eV": {"Se": -0.23, "Zn": -1.42}, "in_equilibrium_with": ["the phases into which the crystal would decompose, in its place", "solid Y₂Se₃ from the Materials Project", "solid ZnSe from the Materials Project", "solid Y₈Se₁₅ (structure by analogy)"]}, "opposite_growth": {"chemical_potentials_from_elements_at_0_K_eV": {"Se": -1.66, "Zn": 0.0}, "in_equilibrium_with": ["the phases into which the crystal would decompose, in its place", "elemental Zn", "solid ZnSe from the Materials Project"], "adds_to_formation_energy_eV": 2.85}, "unpaired_electrons": {"+2": 0, "+1": 1, "0": 0}, "capture_of_a_carrier": {"charge_before": 1, "captures": "electron", "zero_phonon_line_eV": 0.77, "relaxation_energy_eV": 0.41, "mean_phonon_energy_meV": 20, "huang_rhys_factor": 20.8, "classical_barrier_to_nonradiative_capture_eV": 0.08, "emission_peak_if_radiative_eV": 0.36, "emission_width_at_300_K_eV": 0.35}}, "ground_state": {"method": "r²SCAN+rVV10", "program": "our DFT code", "energy_above_hull_meV_per_atom": 47, "magnetic_order": "none"}, "notes_on_the_results": {"notes": ["Aligned by the mean electrostatic potential, HSE06's valence-band top lies 0.28 eV below r²SCAN+rVV10's, and its conduction-band bottom 0.16 eV above r²SCAN+rVV10's, whose gap is 0.62 eV with the supercell's settings. Unless it is said below, a deep level stays put while those edges move, so its depth changes by that edge's shift.", "At a charge of +2, it has 4 Se at 2.45 to 2.60 Å, where Zn had 4 Se at 2.49 Å. At a charge of +1, with one unpaired electron and 64% of the atoms' spin on two Se, it has 3 Se at 2.50 Å, where Zn had 4 Se at 2.49 Å (of which 1 Se is now 3.12 Å away), and lies 0.6 Å off the site. At a charge of 0, it has 3 Se at 2.51 Å, where Zn had 4 Se at 2.49 Å (of which 1 Se is now 3.54 Å away), and lies 0.9 Å off the site.", "These energies put the crystal 47 meV per atom above its competing phases of other formulas, so it is taken as level with them, which narrows the chemical potentials' range or fixes them.", "At a charge of +1 the defect can capture an electron from the conduction-band bottom, which frees 0.77 eV. The atoms then move, by 3.3 amu^½ Å in mass-weighted distance, and give 0.41 eV to phonons, so the emission peaks at 0.36 eV. Of that relaxation, 0.12 eV is the correction for the cell's size, mostly for the ions' polarisation beyond it. The motion and its forces are only those within the cell. By the forces that set off that motion, the phonons' mean energy is 20 meV, and so the Huang–Rhys factor is 21. That makes the band 0.21 eV wide at half its height in the cold, and 0.35 eV at 300 K. The two states' parabolas cross 0.08 eV up, which is the classical barrier to capture without light. Any error in HSE06's gap passes into these energies. Stiff modes rule the phonons' mean energy, so the Huang–Rhys factor is a lower bound. In our tests in GaN, this method's emission peaks were 0.15 to 0.9 eV too low.", "No run was made at a negative charge, since the search stops where PBEsol shows no level of the defect's own for more electrons, so such a state isn't ruled out. That near the valence-band top, and at so high a charge, (+2/+1) may not lie in the gap at all, given the error of the correction for the cell's size.", "The level (+2/+1) lies inside r²SCAN's own valence band, and would leave the gap if it moved with that edge to HSE06's. The charge +1 is stable by only 0.08 eV, which is within this method's error, so it may not be stable at all. Only the nearest neighbours are listed, so longer bonds may be left out.", "The remaining notes are on the crystal's structure and ground state.", "Another structure of this formula, one built by analogy with a form of Y₂ZnS₄, in space group Pnma, lies 24 meV per atom below the crystal.", "At its size, the gap in r²SCAN+rVV10 is typically 20 to 40% too narrow, by our tests, and can be under half the real one."], "on_the_method": {"known_error": "This sort of defect wasn't checked systematically, but donors' levels deeper than 0.1 eV were 0.4 eV from measured ones on average, and anion vacancies' 0.6 eV; formation energies were 0.5 eV off for Schottky and Frenkel pairs, nearly all in halides, and a like calculation of neutral oxygen vacancies was 0.8 eV off."}}, "run_times": {"this_property": ["Our DFT code, r²SCAN single point, 2 runs (14 atoms): 7 s (3×3×3 k-mesh) and 12 s (5×5×5 k-mesh) on 4 vCPUs (AMD EPYC).", "Our DFT code, r²SCAN single point with band energies, 2 runs (14 atoms, 4×4×4 k-mesh): 11 s (bands at 2 k-points) and 21 s (bands at 32 k-points) on 4 vCPUs (AMD EPYC).", "Our DFT code, HSE06 single point (14 atoms, 4×4×4 k-mesh): 40 s on 16 vCPUs (Intel Xeon).", "Our DFT code, r²SCAN single point with band energies (14 atoms, 4×4×4 k-mesh, bands at 4 k-points): 13 s on 4 vCPUs (Intel Xeon).", "Our DFT code, r²SCAN DFPT Γ-point phonons, permittivity and Born charges with their ground state (14 atoms, 5×5×5 k-mesh, 7×7×7 k-mesh for the density and further k-points of its own for the field's response): 74 s on 16 vCPUs (AMD EPYC).", "pydefect, finite-size charge corrections, 17 runs: 2 to 3 s each on 4 vCPUs (Intel Xeon), summing to 38 s.", "Its runs, timed or not, include those on the perfect crystal, and any on an element, but not those behind its hull of competing phases."]}}